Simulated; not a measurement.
{"formula": "Cs3Ta2AsS11", "space_group": "P2_1/c", "property": "effective masses", "method": {"name": "r²SCAN+rVV10 without spin–orbit coupling or phonons, as the bare bands' conductivity masses, averaged over each edge's carriers at 300 K", "program": "The DFT code and BoltzTraP2 26.3.1"}, "notes": ["A carrier's mass is the harmonic mean over directions.", "The distance to the next band is the least at one k-point, among the states within 0.1 eV of the edge.", "A density-of-states mass gives the effective density of states at 300 K, and can lie under the conductivity mass where a band isn't parabolic.", "Coordinates of k are in the reciprocal axes of the conventional cell.", "The remaining notes are on the crystal's structure and ground state.", "The gap in r²SCAN+rVV10 is typically 20 to 30% too narrow, by our tests."], "caution": "Some of these results are doubtful; see the notes after them.", "values": {"electron_mass_mₑ": 4.5, "electron_masses_by_direction_mₑ": {"at 4° from the normal to the bc plane": 2.4, "at 4° from c": 6.5, "along b": 10}, "electron_density_of_states_mass_mₑ": 5.1, "effective_density_of_conduction_states_at_300_K_per_cm3": 2.9e+20, "conduction_bottom_at": "zone-boundary point k = (0.5, 0, 0)", "distance_to_the_next_conduction_band_eV": 0.0, "hole_mass_mₑ": 6.9, "hole_masses_by_direction_mₑ": {"at 12° from the normal to the bc plane": 4.2, "along b": 7.0, "at 12° from c": 18}, "hole_density_of_states_mass_mₑ": 5.9, "effective_density_of_valence_states_at_300_K_per_cm3": 3.6e+20, "valence_top_at": "zone-boundary point k = (0.5, 0, 0)", "distance_to_the_next_valence_band_eV": 0.0}, "structure": {"cell": {"a": 9.626, "b": 13.636, "c": 16.361, "beta": 116.82}, "sites": [["Cs", "4e", 0.0534, 0.0977, 0.1844], ["Cs", "4e", 0.1857, 0.5773, 0.96], ["Cs", "4e", 0.4382, 0.0423, 0.8103], ["Ta", "4e", 0.0936, 0.1943, 0.9036], ["Ta", "4e", 0.4477, 0.2049, 0.5779], ["As", "4e", 0.2683, 0.7004, 0.1928], ["S", "4e", 0.0242, 0.6351, 0.1254], ["S", "4e", 0.0592, 0.1402, 0.7677], ["S", "4e", 0.1506, 0.0534, 0.005], ["S", "4e", 0.1896, 0.2038, 0.5766], ["S", "4e", 0.1766, 0.6586, 0.6181], ["S", "4e", 0.2968, 0.1752, 0.41], ["S", "4e", 0.2989, 0.7106, 0.3375], ["S", "4e", 0.3419, 0.1106, 0.9951], ["S", "4e", 0.3689, 0.2278, 0.1897], ["S", "4e", 0.4721, 0.5527, 0.8762], ["S", "4e", 0.4858, 0.7375, 0.0492]], "relaxed_in": "r²SCAN+rVV10", "starting_structure": "a calculated one from the Materials Cloud three-dimensional crystals database, as copied in the data set Massive Atomic Diversity"}, "ground_state": {"method": "r²SCAN+rVV10", "program": "dft", "energy_above_hull_meV_per_atom": 0, "magnetic_order": "none"}, "notes_on_the_results": {"on_the_method": {"known_error": "We have no test on bands as narrow as its electrons' and holes', whose masses depend strongly on the functional, and whose real carriers often hop as small polarons."}}, "run_times": {"this_property": ["r²SCAN+rVV10 single point with band energies, 7 runs (68 atoms, 6 k-points): from 20 s (bands at 1 k-point) to 11 min (bands at 320 k-points) on 16 vCPUs, summing to 27 min.", "BoltzTraP2, band interpolation and Boltzmann transport (68 atoms, 20 bands, 419 irreducible k-points): 13 s on 4 vCPUs (AMD EPYC).", "Together these used 7.1 vCPU-hours."]}}